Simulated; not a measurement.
{"formula": "Y2MoSiO8", "space_group": "I-4", "property": "relaxed structure and formation energy", "method": {"name": "r²SCAN", "program": "dft", "known_error": "On oxides and halides in our tests, it missed measured formation enthalpies by 0.07 eV per atom and volumes by 1% on average. Its competing phases and elements may have used any of our builds. Put on one zero, their energies agreed within 0.13 meV per atom in nine of ten, but about one magnetic run in fifty ended in another state."}, "notes": ["A learned potential took the relaxation's first steps, and DFT finished it. No distortion of lower symmetry was looked for, except any that an order of spins or orbitals brings, so the crystal may be unstable against one.", "The hull is built from a list of measured and predicted phases of these elements, in the same method. Most of those were relaxed by a learned potential and then loosely by DFT, which in a few left the potential's cell as it was.", "In our tests the cohesive energies of 22 transition metals missed by 0.4 eV per atom on average, and a compound carries its elements' errors in proportion.", "A label such as Y1 counts that element's sites, in the structure's order.", "Our list of phases has no other structure of this formula, so none was compared.", "The gap in r²SCAN is typically 20 to 30% too narrow, by our tests."], "caution": "Some of these results are doubtful; see the notes after them.", "structure": {"cell": {"a": 5.032, "c": 11.001}, "sites": [["Y", "2a", 0, 0, 0], ["Y", "2c", 0, 0.5, 0.25], ["Mo", "2b", 0, 0, 0.5], ["Si", "2d", 0, 0.5, 0.75], ["O", "8g", 0.1493, 0.2674, 0.4195], ["O", "8g", 0.1564, 0.7283, 0.8323]], "relaxed_in": "r²SCAN", "before_relaxation": {"source": "a guess, made by putting other elements into another crystal's structure, and relaxing or resizing it with learned potentials", "space_group": "I-4", "cell": {"a": 5.038, "c": 11.019}, "sites": [["Y", "2a", 0, 0, 0], ["Y", "2c", 0, 0.5, 0.25], ["Mo", "2b", 0, 0, 0.5], ["Si", "2d", 0, 0.5, 0.75], ["O", "8g", 0.1489, 0.2684, 0.4202], ["O", "8g", 0.1569, 0.7285, 0.8322]]}}, "values": {"formation_energy_eV_per_atom": -3.176, "energy_above_hull_meV_per_atom": 0, "cohesive_energy_eV_per_atom": 6.61, "band_gap_eV": 2.65, "gap_is_direct": false, "least_direct_gap_eV": 2.78, "density_g_per_cm3": 5.12, "volume_Å3_per_atom": 11.61, "magnetic_order": "none", "dimensions_of_bonding": 3, "is_polar": false, "nearest_neighbours_Å": {"Si–O": 1.66, "Mo–O": 1.78, "Y–O": 2.3}, "neighbours": {"Y1": "8 O (4 at 2.30 and 4 at 2.43 Å) [YO₈ triangular dodecahedron]", "Y2": "8 O (4 at 2.33 and 4 at 2.38 Å) [YO₈ triangular dodecahedron]", "Mo": "4 O at 1.78 Å [MoO₄ tetrahedron, angles 104 to 120°]", "Si": "4 O at 1.66 Å [SiO₄ tetrahedron, angles 107 to 114°]", "O1": "1 Mo at 1.78 Å and 2 Y at 2.30 and 2.33 Å", "O2": "1 Si at 1.66 Å and 2 Y at 2.38 and 2.43 Å"}, "shortest_distances_of_other_pairs_Å": {"Y–Mo": 3.56, "Y–Si": 3.56, "Y–Y": 3.73, "Mo–Si": 3.73}, "lowest_mixture_of_other_formulas": [{"formula": "Y2Si2O7", "space_group": "C2/m", "share_of_atoms": 0.458, "formation_energy_eV_per_atom": -3.505, "structure_is_from": "the Materials Project"}, {"formula": "Y2Mo3O12", "space_group": "C2/c", "share_of_atoms": 0.354, "formation_energy_eV_per_atom": -2.729, "structure_is_by_analogy": true}, {"formula": "Y2MoO6", "space_group": "C2/c", "share_of_atoms": 0.188, "formation_energy_eV_per_atom": -3.21, "structure_is_from": "the Materials Project"}], "energy_above_that_mixture_meV_per_atom": -1}, "notes_on_the_results": {"notes": ["In a separate calculation of its elastic constants at 0 K, a strain lowered the structure's energy, so it came out mechanically unstable. These values are for it undistorted.", "Through its 8 O, each Y shares edges with 4 Y, and corners with 4 Mo and 4 Si. Through its 4 O, Mo shares corners with 8 Y. Through its 4 O, Si shares corners with 8 Y.", "The formation energy is relative to hcp Y (ferromagnetic in r²SCAN, unlike the real metal; the moments lower that metal by about 40 meV per Y atom), bcc Mo, diamond Si and O₂ molecules.", "The relaxed crystal is itself among the listed phases, one built by analogy with a form of Gd₂GeMoO₈.", "No moments survive from a start with parallel spins.", "The band gap is indirect, from a point near k = (0.14, 0.36, 1) to the zone-boundary point k = (0.5, 0.5, 0). The least direct gap lies at a point near k = (0.56, 0.38, 0). Here k is in the reciprocal axes of the conventional cell."]}, "run_times": {"relaxation_and_ground_state": ["The learned potential PET-MAD, first guess at the structure, which DFT may not use (12 atoms): 12 s on 4 vCPUs (AMD EPYC).", "r²SCAN single point, 2 runs (12 atoms): 13 s (75 k-points, spin-polarised) and 13 s (288 k-points) on 4 vCPUs (AMD EPYC).", "r²SCAN relaxation (12 atoms, 75 k-points, 5 steps): 10 s on 4 vCPUs (AMD EPYC).", "r²SCAN single point with band energies, 3 runs (12 atoms, 75 k-points): from 7 s (bands at 15 k-points) to 19 s (bands at 81 k-points) on 4 vCPUs (AMD EPYC), summing to 37 s.", "Together these used 5.7 vCPU-minutes."]}}